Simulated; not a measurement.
{"formula": "TiTa5Sn2", "space_group": "P-4m2", "property": "Mössbauer parameters", "of": {"nucleus": "119Sn"}, "method": {"name": "r²SCAN", "program": "dft", "known_error": "In our tests its isomer shifts missed 27 measured ones by 0.12 mm/s on average, and its splittings were typically a quarter off, and too large for tin(II)."}, "notes": ["The parameters are for atoms at rest. Velocities are for the γ ray of 23.87 keV. The splitting has the sign of eQVzz, for the excited level's tabulated quadrupole moment Q of −132 mb (Stone, IAEA, INDC(NDS)-0833, 2021).", "The hyperfine field rests on the calculated magnetic order, leaves out its orbital and dipolar parts, and isn't given as a value. At Sb in Pd₂MnSb it was 15% too large (Phys. Rev. C 13, OSTI 7362589).", "The isomer shift is against CaSnO₃ or SnO₂, from the density at the nucleus by a straight line that is fitted to the measured shifts of 27 sites. How well it ranks similar crystals hasn't been tested.", "Spin–orbit coupling is left out, which can move the gradients at and beside Ta and Sn. In our tests it moved some heavy elements' by next to nothing, and Bi's in Bi₂Se₃ by over half.", "The gradients are those of the magnetic state, whose order, uneven filling of the orbitals or slight distortion can give a site a gradient or an asymmetry that the structure's symmetry forbids.", "Where the asymmetry is near 1, the signs and Vzz's axis say little."], "caution": "The crystal's structure or ground state is in some doubt; see the notes after the results.", "values": {"sites": {"Sn": {"isomer_shift_mm_per_s": 1.3, "quadrupole_splitting_mm_per_s": 0.03, "Vzz_1e21_V_per_m2": -0.3, "asymmetry": 0.97, "Vzz_axis": "along c", "contact_hyperfine_field_T": null}}}, "structure": {"cell": {"a": 5.29, "c": 5.272}, "sites": [["Ti", "1a", 0, 0, 0], ["Ta", "1d", 0, 0, 0.5], ["Ta", "4k", 0.25, 0.5, 0.2591], ["Sn", "2g", 0, 0.5, 0.7588]], "relaxed_in": "r²SCAN", "starting_structure": "a calculated one from the Open Quantum Materials Database"}, "ground_state": {"method": "r²SCAN", "program": "dft", "energy_above_hull_meV_per_atom": 52, "magnetic_order": "antiferromagnetic"}, "notes_on_the_results": {"notes": ["At Sn the calculation gives a contact hyperfine field of zero.", "By Löwdin's projections, Sn's valence shell holds 1.24 s and 3.18 p electrons, of which the p orbital along the axis of Vzz holds 1.06 electrons, and the two across it 1.06 each on average. These counts move charge from anions to cations, so they compare only between sites with like neighbours, and to about 0.03 electron. In our tests an imbalance of under 0.2 electron followed the gradient poorly. In a few test crystals an s electron was worth about +3.6 mm/s of shift, and a p electron −0.4.", "The remaining notes are on the crystal's structure and ground state.", "DFT often gives a metal weak moments that the real one lacks, so this one's may not be real."]}, "run_times": {"this_property": ["r²SCAN single point with electric field gradients, 2 runs (16 atoms, spin-polarised): 42 s (7×7×7 k-mesh) and 90 s (9×9×9 k-mesh) on 16 vCPUs (AMD EPYC).", "r²SCAN single point (16 atoms, 300 k-points, spin-polarised): 58 s on 16 vCPUs (AMD EPYC).", "Together these used 51 vCPU-minutes."]}}